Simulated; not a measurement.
{"formula": "Cs2PtPa3O12", "space_group": "R-3m", "property": "magnetic ground state among collinear orders", "method": {"name": "r²SCAN", "program": "dft", "known_error": "On insulators without a U in our tests, it told rightly whether a magnet has a net moment or is an antiferromagnet in 124 of 135, missed measured ordered moments by 0.4 μB on average, and gave an order to 9 of 22 that really have none. Its competing phases and elements may have used any of our builds. Put on one zero, their energies agreed within 0.13 meV per atom in nine of ten, but about one magnetic run in fifty ended in another state."}, "notes": ["The moments are spins alone, and a site's is that within a sphere whose radius is about 0.4 of its atom's shortest bond.", "A label such as O1 counts that element's sites, in the structure's order.", "The values with spin–orbit coupling rest on a further run, with no atom moved and the spins started along c. All the others leave it out.", "Few compounds of Pa have been made, so a missing competing phase is likelier than usual.", "The ground state's band edges weren't searched for again with spin–orbit coupling, so its gap with that may be too wide. The ground state's two gaps alone don't show whether spin–orbit coupling has inverted the bands.", "The magnetic orders were compared without spin–orbit coupling, which is strong on Pt, and can change which is lowest."], "caution": "Some of these results are doubtful; see the notes after them.", "values": {"magnetic_order": "antiferromagnetic", "kind_of_order_is_decided_in_this_method": true, "net_moment_μB_per_formula_unit": 0.0, "site_moments_μB": {"Pt": [0.8, -0.8], "O1": [0.23, -0.23], "O2": [0.04, -0.04, 0.0]}, "with_spin_orbit": {"sizes_of_spin_moments_μB": {"Pt": 0.67, "O": {"from": 0.01, "to": 0.21}}}, "without_it_on_the_same_k_points": {"sizes_of_spin_moments_μB": {"Pt": 0.8, "O": {"from": 0.01, "to": 0.23}}}, "list_of_orders": [{"order": "the ground state's order (spins opposed in 1/3 of the Pt–Pt pairs at 7.82 Å)", "energy_meV_per_magnetic_atom": -6.9}, {"order": "spins opposed in 2/3 of the Pt–Pt pairs at 7.82 Å", "energy_meV_per_magnetic_atom": -3.7}, {"order": "parallel spins", "energy_meV_per_magnetic_atom": 0}, {"order": "spins opposed in all of the Pt–Pt pairs at 7.82 Å", "energy_meV_per_magnetic_atom": 9.2}]}, "structure": {"cell": {"a": 7.972, "c": 18.981}, "sites": [["Cs", "6c", 0, 0, 0.3763], ["Pt", "3a", 0, 0, 0], ["Pa", "9d", 0.5, 0, 0.5], ["O", "18h", 0.1141, 0.8859, 0.9434], ["O", "18h", 0.1274, 0.8726, 0.1936]], "relaxed_in": "r²SCAN", "starting_structure": "a calculated one from the Alexandria database"}, "ground_state": {"method": "r²SCAN", "program": "dft", "energy_above_hull_meV_per_atom": 111}, "notes_on_the_results": {"notes": ["By their coarse meshes of k-points, the list's energies can be several meV off.", "Spins are opposed in 1/3 of the Pt–Pt pairs at 7.82 Å and in 2/3 at 7.97 Å. The spins form alternating (101) layers, 6.5 Å apart. With its spins parallel, the net moment is 3.00 μB per formula unit, which counts the spin outside the spheres too.", "This is the lowest state found from seven collinear starts. The list's distances and energies, per Pt, are from rougher runs with fewer k-points, on the structure relaxed from parallel spins. With the full k-points, and relaxed only where that promised a gain, this state lies 6.2 meV per Pt below parallel spins. Relaxing this order promised next to no gain, so its structure is the one to which the parallel start relaxed. The list leaves out the state without moments, which lies at +384.", "Without a U, the gap in r²SCAN of a compound with moments on an open d shell can be several times too narrow."]}}